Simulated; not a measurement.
{"formula": "Cu2ZnSnTe3Se", "space_group": "Cm", "property": "surface energy and work function", "of": {"face": "(0 1 0)", "terminations": ["CuTe, with CuTe at 0.21 Å beneath it as cut", "ZnSnTeSe, with CuTe at 2.02 Å beneath it as cut"]}, "method": {"name": "r²SCAN+rVV10 on a slab", "program": "dft", "known_error": "In our r²SCAN tests, work functions were 0.2 eV too low on average and up to 0.7 (37 faces of 16 crystals), and five elements' mean surface energies within 21% of measurement; compounds' are untested."}, "notes": ["The surface stress is rough: in our test on one face of a metal, it went from 0.8 to 1.9 N/m with the mesh and the thickness.", "The cut breaks 2.0 Cu–Se (2.41 Å), 2.0 Cu–Te (2.57 Å), 2.0 Sn–Te (2.78 Å) and 2.0 Zn–Te (2.64 Å) bonds per nm², for the two new faces together.", "The slab's two sides differ, so its energy and stress are their means, and any pair of numbers is in the order of the terminations.", "The slab is bare and stoichiometric. A learned potential (PET-OMat) chose its cut and starting positions, from which r²SCAN+rVV10 relaxed it, with its middle held. A reconstruction may have been missed, and no other thickness was tried.", "The values leave out spin–orbit coupling.", "The remaining notes are on the crystal's structure and ground state.", "r²SCAN+rVV10 puts Cu's and Ag's filled d levels too high, so such a compound's gap is typically 0.6 to 1.1 eV too narrow, and can close."], "structure": {"cell": {"a": 8.444, "b": 8.486, "c": 7.312, "beta": 125.16}, "sites": [["Cu", "4b", 0, 0.2371, 0], ["Zn", "2a", 0.48, 0, 0.4782], ["Sn", "2a", 0.0043, 0, 0.483], ["Te", "2a", 0.5993, 0, 0.2122], ["Te", "4b", 0.1306, 0.2619, 0.7618], ["Se", "2a", 0.1218, 0, 0.2209]], "relaxed_in": "r²SCAN+rVV10", "starting_structure": "a calculated one from the Open Quantum Materials Database", "slab": {"atoms": 24, "thickness_A": 12.7, "surface_cell": {"a": 7.31, "b": 7.32, "gamma": 109.5}}}, "values": {"mean_surface_energy_J_per_m2": 0.51, "work_function_eV": [5.28, 5.19], "mean_tensile_surface_stress_averaged_over_directions_N_per_m": 0.8, "outer_atoms_move_out_from_slab_middle_A": [{"Cu": -0.62, "Te": 0.11}, {"Zn": -0.52, "Sn": 0.32, "Te": 0.08, "Se": 0.0}]}, "ground_state": {"method": "r²SCAN+rVV10", "program": "dft", "energy_above_hull_meV_per_atom": 42, "magnetic_order": "none"}, "notes_on_the_results": {"notes": ["Another cut of this face gives 0.61 J/m², as the mean of its two sides."]}, "run_times": {"this_property": ["The learned potential PET-OMat, first guess at the structure, which DFT may not use (8 atoms): 9 s on 4 vCPUs (Intel Xeon).", "The learned potential PET-OMat, screening and relaxations of candidate slabs, 3 runs (at most 112 atoms): from 46 s (1 face) to 3.2 min (14 faces) on 16 vCPUs, summing to 5.2 min.", "r²SCAN+rVV10 relaxation in a fixed cell, 6 runs (cell with vacuum): from 46 s (24 atoms, 25 k-points, 5 steps) to 5.1 min (48 atoms, 20 k-points, 10 steps) on 16 vCPUs (AMD EPYC), summing to 18 min.", "r²SCAN+rVV10 single point, 8 runs: from 54 s (8 atoms, 1,040 k-points) to 3.0 min (48 atoms, 32 k-points, cell with vacuum) on 16 vCPUs (AMD EPYC), summing to 17 min.", "r²SCAN+rVV10 single point, 2 runs: 1.9 min (8 atoms, 1,100 k-points) and 7.6 min (24 atoms, 64 k-points, cell with vacuum) on 4 vCPUs (Intel Xeon 6975P-C).", "r²SCAN+rVV10 single point with band energies, 2 runs (cell with vacuum): 2.4 min (24 atoms, 100 k-points, bands at 38 k-points) and 3.9 min (48 atoms, 40 k-points, bands at 17 k-points) on 16 vCPUs (AMD EPYC).", "r²SCAN+rVV10 single point (8 atoms, 1,024 k-points): 2.9 min on 4 vCPUs (Intel Xeon 6975P-C).", "Together these used 13 vCPU-hours.", "These runs were for 6 cuts of its faces together."]}}